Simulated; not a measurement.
{"formula": "IrIn3Sn", "space_group": "C2/m", "property": "plasma frequency and Fermi velocity", "method": {"name": "r²SCAN", "program": "The DFT code and BoltzTraP2 26.3.1", "known_error": "In our tests on 28 metals, its plasma frequencies missed the measured ones by 13% in the median and were mostly too high, most of all in the magnets Fe and FeSn, at 1.7 and 2.6 times the measured."}, "notes": ["BoltzTraP2 interpolated the bands from 1810 irreducible k-points. The sums over the Fermi surface are at 300 K, without spin–orbit coupling. The plasma frequency is Drude's, unscreened. All electrons are taken to have one mean free path λ, which isn't calculated. Correlations that make electrons heavier are left out.", "The remaining notes are on the crystal's structure and ground state.", "r²SCAN puts grey tin, the reference for Sn, about 0.1 eV per atom too far below white tin, the metal (against the real difference in Mehl et al., arXiv:2010.07168). So a metal's formation energy can be about 0.1 eV too high for each Sn atom, as our fit to measured intermetallics also finds, with a wide scatter. That changes its energy above the hull only where elemental Sn is a competing phase."], "values": {"plasma_frequency_eV": 4.54, "rms_fermi_velocity_1e5_m_per_s": 6.18, "resistivity_times_mean_free_path_1e-16_ohm_m2": 16.2, "lowest_plasma_frequency_eV": 3.69, "highest_plasma_frequency_eV": 5.28, "resistivity_times_mean_free_path_along_best_axis_1e-16_ohm_m2": 12.6, "resistivity_times_mean_free_path_along_worst_axis_1e-16_ohm_m2": 22.3}, "structure": {"cell": {"a": 10.689, "b": 8.35, "c": 6.774, "beta": 127.12}, "sites": [["Ir", "4i", 0.2427, 0, 0.1208], ["In", "4i", 0.4433, 0, 0.658], ["In", "8j", 0.2242, 0.1877, 0.7598], ["Sn", "4i", 0.0628, 0, 0.278]], "relaxed_in": "r²SCAN", "starting_structure": "a calculated one from the Alexandria database"}, "ground_state": {"method": "r²SCAN", "program": "dft", "energy_above_hull_meV_per_atom": 126, "magnetic_order": "none"}, "notes_on_the_results": {"notes": ["The plasma frequency is 5.28 eV at 5° from the normal to the bc plane, 4.49 at 5° from c and 3.69 along b, with a root mean square of 4.54. On their own k-mesh, these sums have 0.50 states per eV and atom at the Fermi level.", "The resistivity times λ is 12.6 × 10⁻¹⁶ Ω m² at 16° from a, 16.4 at 16° from the normal to the ab plane and 22.3 along b, with a harmonic mean of 16.2."]}, "run_times": {"this_property": ["r²SCAN single point with band energies, 7 runs (10 atoms, 192 k-points): from 21 s (bands at 93 k-points) to 74 s (bands at 1,810 k-points) on 16 vCPUs (Intel Xeon), summing to 4.3 min.", "BoltzTraP2, band interpolation and Boltzmann transport, 4 runs (10 atoms, 6 bands): from 4 s (93 irreducible k-points) to 15 s (1,810 irreducible k-points) on 4 vCPUs (AMD EPYC), summing to 30 s.", "Together these used 71 vCPU-minutes."]}}